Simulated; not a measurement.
{"series": "Ions by the loss of X from SnH2X, in the gas", "what_changes": "the ligand X", "about": "These values are gathered from the members' own records, and the series may have further members that aren't given here. A pair of members is compared in the methods that have both. The methods disagree on it if two put it in opposite orders, each by more than any stated margin, and it's otherwise too close to tell if one is within that margin. Signs are counted likewise. A percentage is null where the mean size is within the margin. Agreement between methods doesn't show that they're right.", "quantities": [{"quantity": "the threshold at 0 K of dissociative attachment, with the electron on what is lost, in eV", "methods_and_checks": ["A threshold is the least energy that an electron has to bring for the parts at rest, with no barrier or resonance calculated, and a negative one means that the step gives out energy. Single points in PySCF, in a triple-zeta basis with diffuse functions (quadruple zeta for CCSD(T)), on ωB97X-D3(BJ) structures, with a shared spin–orbit shift and, unless the value is vertical, zero-point energy. A member may never have been made. Each ion has the lowest form that any start reached. Other isomers weren't searched for, and may lie lower. Thresholds of attachment aren't checked against measurements."], "members": [{"member": "e⁻ + SnH3 → SnH2 + H⁻ (X = H)", "ωB97M-V": 1.27, "PBE0-D3(BJ)": 1.45, "r²SCAN-D4": 1.48, "B2GP-PLYP-D3(BJ)": 1.43, "CCSD(T)": 1.29}, {"member": "e⁻ + SnH2Me → SnH2 + CH3⁻ (X = Me)", "ωB97M-V": 1.68, "PBE0-D3(BJ)": 1.83, "r²SCAN-D4": 1.83, "B2GP-PLYP-D3(BJ)": 1.72, "CCSD(T)": 1.64}, {"member": "e⁻ + SnH2Et → SnH2 + C2H5⁻ (X = Et)", "ωB97M-V": 1.79, "PBE0-D3(BJ)": 1.95, "r²SCAN-D4": 1.94, "B2GP-PLYP-D3(BJ)": 1.86, "CCSD(T)": 1.77}, {"member": "e⁻ + SnH2(iPr) → SnH2 + iPr⁻ (X = iPr, isopropyl)", "ωB97M-V": 1.68, "PBE0-D3(BJ)": 1.8, "r²SCAN-D4": 1.76, "B2GP-PLYP-D3(BJ)": 1.74, "CCSD(T)": 1.66}, {"member": "e⁻ + SnH2(tBu) → SnH2 + tBu⁻ (X = tBu, tert-butyl)", "ωB97M-V": 1.46, "PBE0-D3(BJ)": 1.54, "r²SCAN-D4": 1.48, "B2GP-PLYP-D3(BJ)": 1.5, "CCSD(T)": 1.41}, {"member": "e⁻ + SnH2(CF3) → SnH2 + CF3⁻ (X = CF3, trifluoromethyl)", "ωB97M-V": -0.12, "PBE0-D3(BJ)": 0.12, "r²SCAN-D4": 0.14, "B2GP-PLYP-D3(BJ)": -0.06, "CCSD(T)": -0.11}, {"member": "e⁻ + SnH2(vinyl) → SnH2 + C2H3⁻ (X = vinyl, vinyl)", "ωB97M-V": 1.37, "PBE0-D3(BJ)": 1.57, "r²SCAN-D4": 1.58, "B2GP-PLYP-D3(BJ)": 1.48, "CCSD(T)": 1.39}, {"member": "e⁻ + SnH2Ph → SnH2 + Ph⁻ (X = Ph)", "ωB97M-V": 1.04, "PBE0-D3(BJ)": 1.25, "r²SCAN-D4": 1.26, "B2GP-PLYP-D3(BJ)": 1.17, "CCSD(T)": 1.07}, {"member": "e⁻ + SnH2(SiH3) → SnH2 + SiH3⁻ (X = SiH3, silyl)", "ωB97M-V": 0.3, "PBE0-D3(BJ)": 0.48, "r²SCAN-D4": 0.5, "B2GP-PLYP-D3(BJ)": 0.5, "CCSD(T)": 0.33}, {"member": "e⁻ + SnH2F → SnH2 + F⁻ (X = F)", "ωB97M-V": 0.53, "PBE0-D3(BJ)": 0.62, "r²SCAN-D4": 0.78, "B2GP-PLYP-D3(BJ)": 0.48, "CCSD(T)": 0.51}, {"member": "e⁻ + SnH2Cl → SnH2 + Cl⁻ (X = Cl)", "ωB97M-V": -0.73, "PBE0-D3(BJ)": -0.59, "r²SCAN-D4": -0.53, "B2GP-PLYP-D3(BJ)": -0.71, "CCSD(T)": -0.75}, {"member": "e⁻ + SnH2Br → SnH2 + Br⁻ (X = Br)", "ωB97M-V": -0.98, "PBE0-D3(BJ)": -0.83, "r²SCAN-D4": -0.77, "B2GP-PLYP-D3(BJ)": -0.93, "CCSD(T)": -1.02}, {"member": "e⁻ + SnH2I → SnH2 + I⁻ (X = I)", "ωB97M-V": -1.29, "PBE0-D3(BJ)": -1.11, "r²SCAN-D4": -1.08, "B2GP-PLYP-D3(BJ)": -1.16, "CCSD(T)": -1.31}, {"member": "e⁻ + SnH2(NH2) → SnH2 + NH2⁻ (X = NH2, amido)", "ωB97M-V": 1.41, "PBE0-D3(BJ)": 1.56, "r²SCAN-D4": 1.61, "B2GP-PLYP-D3(BJ)": 1.41, "CCSD(T)": 1.33}, {"member": "e⁻ + SnH2(NMe2) → SnH2 + NMe2⁻ (X = NMe2, dimethylamido)", "ωB97M-V": 1.08, "PBE0-D3(BJ)": 1.2, "r²SCAN-D4": 1.22, "B2GP-PLYP-D3(BJ)": 1.17, "CCSD(T)": 1.1}, {"member": "e⁻ + SnH2(OH) → SnH2 + OH⁻ (X = OH, hydroxo)", "ωB97M-V": 1.02, "PBE0-D3(BJ)": 1.14, "r²SCAN-D4": 1.24, "B2GP-PLYP-D3(BJ)": 0.97, "CCSD(T)": 0.95}, {"member": "e⁻ + SnH2(OMe) → SnH2 + OCH3⁻ (X = OMe, methoxo)", "ωB97M-V": 0.66, "PBE0-D3(BJ)": 0.72, "r²SCAN-D4": 0.81, "B2GP-PLYP-D3(BJ)": 0.69, "CCSD(T)": 0.66}], "agreement": {"margin": 0.05, "all methods": {"on_each_member's_sign": {"agree": 16, "disagree": 1}, "on_each_pair's_order": {"agree": 124, "disagree": 2, "too_close_to_tell": 10}}, "PBE0-D3(BJ) against ωB97M-V": {"on_each_member's_sign": {"agree": 16, "disagree": 1}, "on_each_pair's_order": {"agree": 130, "disagree": 0, "too_close_to_tell": 6}, "mean_difference": 0.149, "mean_absolute_difference_as_percent_of_the_mean_size": 13.7, "mean_absolute_difference_in_changes_between_members_as_percent_of_their_mean_size": 5.1}, "r²SCAN-D4 against ωB97M-V": {"on_each_member's_sign": {"agree": 16, "disagree": 1}, "on_each_pair's_order": {"agree": 127, "disagree": 1, "too_close_to_tell": 8}, "mean_difference": 0.181, "mean_absolute_difference_as_percent_of_the_mean_size": 16.7, "mean_absolute_difference_in_changes_between_members_as_percent_of_their_mean_size": 5.9}, "B2GP-PLYP-D3(BJ) against ωB97M-V": {"on_each_member's_sign": {"agree": 17, "disagree": 0}, "on_each_pair's_order": {"agree": 127, "disagree": 0, "too_close_to_tell": 9}, "mean_difference": 0.0641, "mean_absolute_difference_as_percent_of_the_mean_size": 7.0, "mean_absolute_difference_in_changes_between_members_as_percent_of_their_mean_size": 7.2}, "CCSD(T) against ωB97M-V": {"on_each_member's_sign": {"agree": 17, "disagree": 0}, "on_each_pair's_order": {"agree": 129, "disagree": 0, "too_close_to_tell": 7}, "mean_difference": -0.0147, "mean_absolute_difference_as_percent_of_the_mean_size": 2.8, "mean_absolute_difference_in_changes_between_members_as_percent_of_their_mean_size": 3.6}}}, {"quantity": "the threshold at 0 K of dissociative ionisation, in eV", "methods_and_checks": ["A threshold is the least energy that an electron has to bring for the parts at rest, with no barrier or resonance calculated, and a negative one means that the step gives out energy. Single points in PySCF, in a triple-zeta basis with diffuse functions (quadruple zeta for CCSD(T)), on ωB97X-D3(BJ) structures, with a shared spin–orbit shift and, unless the value is vertical, zero-point energy. A member may never have been made. Each ion has the lowest form that any start reached. Other isomers weren't searched for, and may lie lower. The check that follows covers only the members that are marked as within it. On 16 measured thresholds of dissociative ionisation (of halomethanes, three hydrides and three carbonyls), ωB97M-V is off by a mean of 0.25 eV (2.1%), which passes the limit of 3% that was set beforehand, as do its trends."], "members": [{"member": "e⁻ + SnH3 → SnH2⁺ (as loosely held pieces) + H + 2 e⁻ (X = H)", "note": "SnH2⁺ has 2 stretched or broken Sn–H bonds (2.47 Å) and 1 new H–H contact at a bonding distance (0.76 Å). Without the long bonds, its pieces are Sn (Hirshfeld charge +0.86) and H2 (Hirshfeld charge +0.14). So this value isn't comparable with an intact ion's.", "ωB97M-V": 9.75, "PBE0-D3(BJ)": 9.78, "r²SCAN-D4": 9.97, "B2GP-PLYP-D3(BJ)": 9.56, "CCSD(T)": 9.76}, {"member": "e⁻ + SnH2Me → SnH2⁺ (as loosely held pieces) + CH3 + 2 e⁻ (X = Me)", "note": "SnH2⁺ has 2 stretched or broken Sn–H bonds (2.47 Å) and 1 new H–H contact at a bonding distance (0.76 Å). Without the long bonds, its pieces are Sn (Hirshfeld charge +0.86) and H2 (Hirshfeld charge +0.14). So this value isn't comparable with an intact ion's.", "ωB97M-V": 9.45, "PBE0-D3(BJ)": 9.51, "r²SCAN-D4": 9.51, "B2GP-PLYP-D3(BJ)": 9.29, "CCSD(T)": 9.44}, {"member": "e⁻ + SnH2Et → SnH2⁺ (as loosely held pieces) + C2H5 + 2 e⁻ (X = Et)", "note": "SnH2⁺ has 2 stretched or broken Sn–H bonds (2.47 Å) and 1 new H–H contact at a bonding distance (0.76 Å). Without the long bonds, its pieces are Sn (Hirshfeld charge +0.86) and H2 (Hirshfeld charge +0.14). So this value isn't comparable with an intact ion's.", "ωB97M-V": 9.26, "PBE0-D3(BJ)": 9.31, "r²SCAN-D4": 9.32, "B2GP-PLYP-D3(BJ)": 9.14, "CCSD(T)": 9.3}, {"member": "e⁻ + SnH2(iPr) → SnH2⁺ (as loosely held pieces) + iPr + 2 e⁻ (X = iPr, isopropyl)", "note": "SnH2⁺ has 2 stretched or broken Sn–H bonds (2.47 Å) and 1 new H–H contact at a bonding distance (0.76 Å). Without the long bonds, its pieces are Sn (Hirshfeld charge +0.86) and H2 (Hirshfeld charge +0.14). So this value isn't comparable with an intact ion's.", "ωB97M-V": 9.1, "PBE0-D3(BJ)": 9.14, "r²SCAN-D4": 9.15, "B2GP-PLYP-D3(BJ)": 9.02, "CCSD(T)": 9.18}, {"member": "e⁻ + SnH2(tBu) → SnH2⁺ (as loosely held pieces) + tBu + 2 e⁻ (X = tBu, tert-butyl)", "note": "SnH2⁺ has 2 stretched or broken Sn–H bonds (2.47 Å) and 1 new H–H contact at a bonding distance (0.76 Å). Without the long bonds, its pieces are Sn (Hirshfeld charge +0.86) and H2 (Hirshfeld charge +0.14). So this value isn't comparable with an intact ion's.", "ωB97M-V": 9.04, "PBE0-D3(BJ)": 9.04, "r²SCAN-D4": 9.06, "B2GP-PLYP-D3(BJ)": 8.98, "CCSD(T)": 9.15}, {"member": "e⁻ + SnH2(CF3) → SnH2⁺ (as loosely held pieces) + CF3 + 2 e⁻ (X = CF3, trifluoromethyl)", "note": "SnH2⁺ has 2 stretched or broken Sn–H bonds (2.47 Å) and 1 new H–H contact at a bonding distance (0.76 Å). Without the long bonds, its pieces are Sn (Hirshfeld charge +0.86) and H2 (Hirshfeld charge +0.14). So this value isn't comparable with an intact ion's.", "ωB97M-V": 9.43, "PBE0-D3(BJ)": 9.37, "r²SCAN-D4": 9.46, "B2GP-PLYP-D3(BJ)": 9.22, "CCSD(T)": 9.4}, {"member": "e⁻ + SnH2(vinyl) → SnH2⁺ (as loosely held pieces) + C2H3 + 2 e⁻ (X = vinyl, vinyl)", "note": "SnH2⁺ has 2 stretched or broken Sn–H bonds (2.47 Å) and 1 new H–H contact at a bonding distance (0.76 Å). Without the long bonds, its pieces are Sn (Hirshfeld charge +0.86) and H2 (Hirshfeld charge +0.14). So this value isn't comparable with an intact ion's.", "ωB97M-V": 9.78, "PBE0-D3(BJ)": 9.84, "r²SCAN-D4": 9.86, "B2GP-PLYP-D3(BJ)": 9.7, "CCSD(T)": 9.8}, {"member": "e⁻ + SnH2Ph → SnH2⁺ (as loosely held pieces) + Ph + 2 e⁻ (X = Ph)", "note": "SnH2⁺ has 2 stretched or broken Sn–H bonds (2.47 Å) and 1 new H–H contact at a bonding distance (0.76 Å). Without the long bonds, its pieces are Sn (Hirshfeld charge +0.86) and H2 (Hirshfeld charge +0.14). So this value isn't comparable with an intact ion's.", "ωB97M-V": 9.88, "PBE0-D3(BJ)": 9.92, "r²SCAN-D4": 9.93, "B2GP-PLYP-D3(BJ)": 9.85, "CCSD(T)": 9.94}, {"member": "e⁻ + SnH2(SiH3) → SnH2⁺ (as loosely held pieces) + SiH3 + 2 e⁻ (X = SiH3, silyl)", "note": "SnH2⁺ has 2 stretched or broken Sn–H bonds (2.47 Å) and 1 new H–H contact at a bonding distance (0.76 Å). Without the long bonds, its pieces are Sn (Hirshfeld charge +0.86) and H2 (Hirshfeld charge +0.14). So this value isn't comparable with an intact ion's.", "ωB97M-V": 9.47, "PBE0-D3(BJ)": 9.55, "r²SCAN-D4": 9.59, "B2GP-PLYP-D3(BJ)": 9.37, "CCSD(T)": 9.45}, {"member": "e⁻ + SnH2F → SnH2⁺ (as loosely held pieces) + F + 2 e⁻ (X = F)", "note": "SnH2⁺ has 2 stretched or broken Sn–H bonds (2.47 Å) and 1 new H–H contact at a bonding distance (0.76 Å). Without the long bonds, its pieces are Sn (Hirshfeld charge +0.86) and H2 (Hirshfeld charge +0.14). So this value isn't comparable with an intact ion's.", "ωB97M-V": 11.59, "PBE0-D3(BJ)": 11.59, "r²SCAN-D4": 11.88, "B2GP-PLYP-D3(BJ)": 11.45, "CCSD(T)": 11.6}, {"member": "e⁻ + SnH2Cl → SnH2⁺ (as loosely held pieces) + Cl + 2 e⁻ (X = Cl)", "note": "SnH2⁺ has 2 stretched or broken Sn–H bonds (2.47 Å) and 1 new H–H contact at a bonding distance (0.76 Å). Without the long bonds, its pieces are Sn (Hirshfeld charge +0.86) and H2 (Hirshfeld charge +0.14). So this value isn't comparable with an intact ion's.", "ωB97M-V": 10.57, "PBE0-D3(BJ)": 10.68, "r²SCAN-D4": 10.86, "B2GP-PLYP-D3(BJ)": 10.42, "CCSD(T)": 10.52}, {"member": "e⁻ + SnH2Br → SnH2⁺ (as loosely held pieces) + Br + 2 e⁻ (X = Br)", "note": "SnH2⁺ has 2 stretched or broken Sn–H bonds (2.47 Å) and 1 new H–H contact at a bonding distance (0.76 Å). Without the long bonds, its pieces are Sn (Hirshfeld charge +0.86) and H2 (Hirshfeld charge +0.14). So this value isn't comparable with an intact ion's.", "ωB97M-V": 9.97, "PBE0-D3(BJ)": 10.18, "r²SCAN-D4": 10.37, "B2GP-PLYP-D3(BJ)": 9.93, "CCSD(T)": 9.99}, {"member": "e⁻ + SnH2I → SnH2⁺ (as loosely held pieces) + I + 2 e⁻ (X = I)", "note": "SnH2⁺ has 2 stretched or broken Sn–H bonds (2.47 Å) and 1 new H–H contact at a bonding distance (0.76 Å). Without the long bonds, its pieces are Sn (Hirshfeld charge +0.86) and H2 (Hirshfeld charge +0.14). So this value isn't comparable with an intact ion's.", "ωB97M-V": 9.36, "PBE0-D3(BJ)": 9.61, "r²SCAN-D4": 9.74, "B2GP-PLYP-D3(BJ)": 9.37, "CCSD(T)": 9.38}, {"member": "e⁻ + SnH2(NH2) → SnH2⁺ (as loosely held pieces) + NH2 + 2 e⁻ (X = NH2, amido)", "note": "SnH2⁺ has 2 stretched or broken Sn–H bonds (2.47 Å) and 1 new H–H contact at a bonding distance (0.76 Å). Without the long bonds, its pieces are Sn (Hirshfeld charge +0.86) and H2 (Hirshfeld charge +0.14). So this value isn't comparable with an intact ion's.", "ωB97M-V": 9.8, "PBE0-D3(BJ)": 9.86, "r²SCAN-D4": 9.96, "B2GP-PLYP-D3(BJ)": 9.67, "CCSD(T)": 9.8}, {"member": "e⁻ + SnH2(NMe2) → SnH2⁺ (as loosely held pieces) + NMe2 + 2 e⁻ (X = NMe2, dimethylamido)", "note": "SnH2⁺ has 2 stretched or broken Sn–H bonds (2.47 Å) and 1 new H–H contact at a bonding distance (0.76 Å). Without the long bonds, its pieces are Sn (Hirshfeld charge +0.86) and H2 (Hirshfeld charge +0.14). So this value isn't comparable with an intact ion's.", "ωB97M-V": 9.27, "PBE0-D3(BJ)": 9.35, "r²SCAN-D4": 9.44, "B2GP-PLYP-D3(BJ)": 9.26, "CCSD(T)": 9.36}, {"member": "e⁻ + SnH2(OH) → SnH2⁺ (as loosely held pieces) + OH + 2 e⁻ (X = OH, hydroxo)", "note": "SnH2⁺ has 2 stretched or broken Sn–H bonds (2.47 Å) and 1 new H–H contact at a bonding distance (0.76 Å). Without the long bonds, its pieces are Sn (Hirshfeld charge +0.86) and H2 (Hirshfeld charge +0.14). So this value isn't comparable with an intact ion's.", "ωB97M-V": 10.44, "PBE0-D3(BJ)": 10.47, "r²SCAN-D4": 10.67, "B2GP-PLYP-D3(BJ)": 10.33, "CCSD(T)": 10.48}, {"member": "e⁻ + SnH2(OMe) → SnH2⁺ (as loosely held pieces) + OCH3 + 2 e⁻ (X = OMe, methoxo)", "note": "SnH2⁺ has 2 stretched or broken Sn–H bonds (2.47 Å) and 1 new H–H contact at a bonding distance (0.76 Å). Without the long bonds, its pieces are Sn (Hirshfeld charge +0.86) and H2 (Hirshfeld charge +0.14). So this value isn't comparable with an intact ion's.", "ωB97M-V": 9.84, "PBE0-D3(BJ)": 9.84, "r²SCAN-D4": 10.01, "B2GP-PLYP-D3(BJ)": 9.81, "CCSD(T)": 9.95}], "agreement": {"margin": 0.05, "all methods": {"on_each_member's_sign": {"agree": 17, "disagree": 0}, "on_each_pair's_order": {"agree": 113, "disagree": 5, "too_close_to_tell": 18}}, "PBE0-D3(BJ) against ωB97M-V": {"on_each_member's_sign": {"agree": 17, "disagree": 0}, "on_each_pair's_order": {"agree": 122, "disagree": 3, "too_close_to_tell": 11}, "mean_difference": 0.0612, "mean_absolute_difference_as_percent_of_the_mean_size": 0.7, "mean_absolute_difference_in_changes_between_members_as_percent_of_their_mean_size": 11.8}, "r²SCAN-D4 against ωB97M-V": {"on_each_member's_sign": {"agree": 17, "disagree": 0}, "on_each_pair's_order": {"agree": 120, "disagree": 3, "too_close_to_tell": 13}, "mean_difference": 0.164, "mean_absolute_difference_as_percent_of_the_mean_size": 1.7, "mean_absolute_difference_in_changes_between_members_as_percent_of_their_mean_size": 20.9}, "B2GP-PLYP-D3(BJ) against ωB97M-V": {"on_each_member's_sign": {"agree": 17, "disagree": 0}, "on_each_pair's_order": {"agree": 121, "disagree": 2, "too_close_to_tell": 13}, "mean_difference": -0.0959, "mean_absolute_difference_as_percent_of_the_mean_size": 1.0, "mean_absolute_difference_in_changes_between_members_as_percent_of_their_mean_size": 11.2}, "CCSD(T) against ωB97M-V": {"on_each_member's_sign": {"agree": 17, "disagree": 0}, "on_each_pair's_order": {"agree": 120, "disagree": 0, "too_close_to_tell": 16}, "mean_difference": 0.0294, "mean_absolute_difference_as_percent_of_the_mean_size": 0.4, "mean_absolute_difference_in_changes_between_members_as_percent_of_their_mean_size": 8.2}}}, {"quantity": "the threshold at 0 K of dissociative attachment, with the electron on what remains, in eV", "methods_and_checks": ["A threshold is the least energy that an electron has to bring for the parts at rest, with no barrier or resonance calculated, and a negative one means that the step gives out energy. Single points in PySCF, in a triple-zeta basis with diffuse functions (quadruple zeta for CCSD(T)), on ωB97X-D3(BJ) structures, with a shared spin–orbit shift and, unless the value is vertical, zero-point energy. A member may never have been made. Each ion has the lowest form that any start reached. Other isomers weren't searched for, and may lie lower. Thresholds of attachment aren't checked against measurements."], "members": [{"member": "e⁻ + SnH3 → SnH2⁻ + H (X = H)", "ωB97M-V": 0.9, "PBE0-D3(BJ)": 0.8, "r²SCAN-D4": 0.81, "B2GP-PLYP-D3(BJ)": 0.83, "CCSD(T)": 0.84}, {"member": "e⁻ + SnH2Me → SnH2⁻ + CH3 (X = Me)", "ωB97M-V": 0.59, "PBE0-D3(BJ)": 0.53, "r²SCAN-D4": 0.35, "B2GP-PLYP-D3(BJ)": 0.55, "CCSD(T)": 0.52}, {"member": "e⁻ + SnH2Et → SnH2⁻ + C2H5 (X = Et)", "ωB97M-V": 0.41, "PBE0-D3(BJ)": 0.33, "r²SCAN-D4": 0.16, "B2GP-PLYP-D3(BJ)": 0.41, "CCSD(T)": 0.38}, {"member": "e⁻ + SnH2(iPr) → SnH2⁻ + iPr (X = iPr, isopropyl)", "ωB97M-V": 0.25, "PBE0-D3(BJ)": 0.16, "r²SCAN-D4": -0.01, "B2GP-PLYP-D3(BJ)": 0.28, "CCSD(T)": 0.26}, {"member": "e⁻ + SnH2(tBu) → SnH2⁻ + tBu (X = tBu, tert-butyl)", "ωB97M-V": 0.18, "PBE0-D3(BJ)": 0.06, "r²SCAN-D4": -0.1, "B2GP-PLYP-D3(BJ)": 0.25, "CCSD(T)": 0.23}, {"member": "e⁻ + SnH2(CF3) → SnH2⁻ + CF3 (X = CF3, trifluoromethyl)", "ωB97M-V": 0.58, "PBE0-D3(BJ)": 0.38, "r²SCAN-D4": 0.3, "B2GP-PLYP-D3(BJ)": 0.48, "CCSD(T)": 0.48}, {"member": "e⁻ + SnH2(vinyl) → SnH2⁻ + C2H3 (X = vinyl, vinyl)", "ωB97M-V": 0.93, "PBE0-D3(BJ)": 0.86, "r²SCAN-D4": 0.7, "B2GP-PLYP-D3(BJ)": 0.96, "CCSD(T)": 0.88}, {"member": "e⁻ + SnH2Ph → SnH2⁻ + Ph (X = Ph)", "ωB97M-V": 1.02, "PBE0-D3(BJ)": 0.94, "r²SCAN-D4": 0.77, "B2GP-PLYP-D3(BJ)": 1.12, "CCSD(T)": 1.02}, {"member": "e⁻ + SnH2(SiH3) → SnH2⁻ + SiH3 (X = SiH3, silyl)", "ωB97M-V": 0.61, "PBE0-D3(BJ)": 0.56, "r²SCAN-D4": 0.43, "B2GP-PLYP-D3(BJ)": 0.63, "CCSD(T)": 0.53}, {"member": "e⁻ + SnH2F → SnH2⁻ + F (X = F)", "ωB97M-V": 2.73, "PBE0-D3(BJ)": 2.61, "r²SCAN-D4": 2.72, "B2GP-PLYP-D3(BJ)": 2.72, "CCSD(T)": 2.68}, {"member": "e⁻ + SnH2Cl → SnH2⁻ + Cl (X = Cl)", "ωB97M-V": 1.72, "PBE0-D3(BJ)": 1.69, "r²SCAN-D4": 1.7, "B2GP-PLYP-D3(BJ)": 1.68, "CCSD(T)": 1.6}, {"member": "e⁻ + SnH2Br → SnH2⁻ + Br (X = Br)", "ωB97M-V": 1.11, "PBE0-D3(BJ)": 1.2, "r²SCAN-D4": 1.21, "B2GP-PLYP-D3(BJ)": 1.19, "CCSD(T)": 1.07}, {"member": "e⁻ + SnH2I → SnH2⁻ + I (X = I)", "ωB97M-V": 0.5, "PBE0-D3(BJ)": 0.62, "r²SCAN-D4": 0.58, "B2GP-PLYP-D3(BJ)": 0.63, "CCSD(T)": 0.46}, {"member": "e⁻ + SnH2(NH2) → SnH2⁻ + NH2 (X = NH2, amido)", "ωB97M-V": 0.94, "PBE0-D3(BJ)": 0.87, "r²SCAN-D4": 0.8, "B2GP-PLYP-D3(BJ)": 0.94, "CCSD(T)": 0.88}, {"member": "e⁻ + SnH2(NMe2) → SnH2⁻ + NMe2 (X = NMe2, dimethylamido)", "ωB97M-V": 0.41, "PBE0-D3(BJ)": 0.36, "r²SCAN-D4": 0.28, "B2GP-PLYP-D3(BJ)": 0.52, "CCSD(T)": 0.44}, {"member": "e⁻ + SnH2(OH) → SnH2⁻ + OH (X = OH, hydroxo)", "ωB97M-V": 1.58, "PBE0-D3(BJ)": 1.48, "r²SCAN-D4": 1.5, "B2GP-PLYP-D3(BJ)": 1.6, "CCSD(T)": 1.56}, {"member": "e⁻ + SnH2(OMe) → SnH2⁻ + OCH3 (X = OMe, methoxo)", "ωB97M-V": 0.98, "PBE0-D3(BJ)": 0.86, "r²SCAN-D4": 0.85, "B2GP-PLYP-D3(BJ)": 1.08, "CCSD(T)": 1.03}], "agreement": {"margin": 0.05, "all methods": {"on_each_member's_sign": {"agree": 15, "disagree": 1, "too_close_to_tell": 1}, "on_each_pair's_order": {"agree": 112, "disagree": 5, "too_close_to_tell": 19}}, "PBE0-D3(BJ) against ωB97M-V": {"on_each_member's_sign": {"agree": 17, "disagree": 0}, "on_each_pair's_order": {"agree": 121, "disagree": 3, "too_close_to_tell": 12}, "mean_difference": -0.0665, "mean_absolute_difference_as_percent_of_the_mean_size": 10.0, "mean_absolute_difference_in_changes_between_members_as_percent_of_their_mean_size": 11.6}, "r²SCAN-D4 against ωB97M-V": {"on_each_member's_sign": {"agree": 15, "disagree": 1, "too_close_to_tell": 1}, "on_each_pair's_order": {"agree": 119, "disagree": 3, "too_close_to_tell": 14}, "mean_difference": -0.141, "mean_absolute_difference_as_percent_of_the_mean_size": 17.8, "mean_absolute_difference_in_changes_between_members_as_percent_of_their_mean_size": 21.1}, "B2GP-PLYP-D3(BJ) against ωB97M-V": {"on_each_member's_sign": {"agree": 17, "disagree": 0}, "on_each_pair's_order": {"agree": 120, "disagree": 2, "too_close_to_tell": 14}, "mean_difference": 0.0253, "mean_absolute_difference_as_percent_of_the_mean_size": 6.2, "mean_absolute_difference_in_changes_between_members_as_percent_of_their_mean_size": 11.6}, "CCSD(T) against ωB97M-V": {"on_each_member's_sign": {"agree": 17, "disagree": 0}, "on_each_pair's_order": {"agree": 119, "disagree": 0, "too_close_to_tell": 17}, "mean_difference": -0.0341, "mean_absolute_difference_as_percent_of_the_mean_size": 5.6, "mean_absolute_difference_in_changes_between_members_as_percent_of_their_mean_size": 8.5}}}]}